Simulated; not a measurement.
{"formula": "Bi3CrSe6", "space_group": "P2_1/m", "property": "effective masses", "method": {"name": "r²SCAN+rVV10 without spin–orbit coupling or phonons, as the bare bands' conductivity masses, averaged over each edge's carriers at 300 K", "program": "The DFT code and BoltzTraP2 26.3.1", "known_error": "We have no test on magnets, whose masses depend strongly on the functional."}, "notes": ["A carrier's mass is the harmonic mean over directions.", "The distance to the next band is the least at one k-point, among the states within 0.1 eV of the edge.", "The moments are held in their order, which a real crystal may have lost at 300 K. Another order, even of nearly the same energy, can halve or double a heavy mass.", "Values are capped at 50 mₑ. A heavier mass is only rough, and the interpolation's noise can make it far too light.", "The remaining notes are on the crystal's structure and ground state.", "The ground state's band edges weren't searched for again with spin–orbit coupling, so its gap with that may be too wide. The ground state's two gaps alone don't show whether spin–orbit coupling has inverted the bands.", "Without spin–orbit coupling, the gap in r²SCAN+rVV10 of a compound of Pb, Bi or Po can be far wider than the real one, as it is in PbTe and Bi₂Te₃.", "With spin–orbit coupling a gap in r²SCAN+rVV10 is usually too narrow, unless the bands are inverted, so it needn't be nearer the real one than the gap without.", "r²SCAN+rVV10 can choose the wrong magnetic order, or give one to a crystal that really has none."], "caution": "Some of these results are doubtful; see the notes after them.", "values": {"electron_mass_mₑ": 0.69, "electron_masses_by_direction_mₑ": {"at 8° from a": 0.4, "along b": 0.66, "at 8° from the normal to the ab plane": 2.7}, "electron_density_of_states_mass_mₑ": 1.3, "effective_density_of_conduction_states_at_300_K_per_cm3": 3.6e+19, "distance_to_the_next_conduction_band_of_its_spin_eV": 0.0, "hole_mass_mₑ": 1.1, "hole_masses_by_direction_mₑ": {"along a": 0.56, "along b": 1.1, "normal to the ab plane": "over 50"}, "hole_density_of_states_mass_mₑ": 1.2, "effective_density_of_valence_states_at_300_K_per_cm3": 3.2e+19, "distance_to_the_next_valence_band_of_its_spin_eV": 0.23}, "structure": {"cell": {"a": 10.077, "b": 3.984, "c": 14.087, "beta": 104.81}, "sites": [["Bi", "2e", 0.1132, 0.25, 0.1313], ["Bi", "2e", 0.3436, 0.25, 0.8986], ["Bi", "2e", 0.6464, 0.25, 0.4494], ["Cr", "2e", 0.0427, 0.25, 0.6171], ["Se", "2e", 0.114, 0.25, 0.4603], ["Se", "2e", 0.453, 0.25, 0.1024], ["Se", "2e", 0.5293, 0.25, 0.6384], ["Se", "2e", 0.7985, 0.25, 0.3046], ["Se", "2e", 0.8422, 0.25, 0.0332], ["Se", "2e", 0.8951, 0.25, 0.7379]], "relaxed_in": "r²SCAN+rVV10", "starting_structure": "a calculated one from the Alexandria database"}, "ground_state": {"method": "r²SCAN+rVV10", "program": "dft", "energy_above_hull_meV_per_atom": 51, "magnetic_order": "antiferromagnetic", "kind_of_order_is_decided_in_this_method": false}, "notes_on_the_results": {"notes": ["Spin–orbit coupling, which is left out, takes much of r²SCAN+rVV10's gap, so the real masses may be far from these, and even several times lighter.", "Holes: 0.56 mₑ along a, 1.08 along b and 59 normal to the ab plane, with a harmonic mean of 1.10. Their density-of-states mass, with all bands and valleys, is 1.17 mₑ. At the edge's own wavevector, the next band of its spin lies 0.27 eV lower. Among the states within 0.1 eV of the edge, that vertical distance falls to about 0.23 eV.", "The real crystal may be a metal, without these band edges.", "The magnetic cell is twice as large as the crystal's primitive cell. That folds the bands, so the next band can be the same one, brought from another wavevector.", "The remaining notes are on the crystal's structure and ground state.", "The magnetic order is undecided, since the lowest states are too close to rank with confidence.", "The gap depends on the order: in r²SCAN+rVV10 and on the same k-points, another state, with a net moment of 3.0 μB per formula unit, has a gap that is 0.09 eV narrower."]}, "run_times": {"this_property": ["r²SCAN+rVV10 single point with band energies, 9 runs (40 atoms, 36 k-points, spin-polarised): from 33 s (bands at 1 k-point) to 9.2 min (bands at 264 k-points) on 16 vCPUs (AMD EPYC), summing to 49 min.", "BoltzTraP2, band interpolation and Boltzmann transport (40 atoms, 14 bands, 622 irreducible k-points): 14 s on 4 vCPUs (AMD EPYC).", "Together these used 13 vCPU-hours."]}}